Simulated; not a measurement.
{"step": "CCHCHCHCC* → CCCHCHCC* + H*", "face": "Rh(100)", "about": "Part of a network of reactions for the thermal atomic layer deposition of Rh on itself. The slab was cut from the crystal at rev-vdW-DF2's lattice (a = 3.811 Å), and is 7.6 Å thick, with its lowest 60% of atoms held. In rev-vdW-DF2 its surface energy is 14% above that of the lowest face that was tried, (111). In rev-vdW-DF2's tests of this slab with Cl, CO and an adatom, a finer k-mesh than the energies' moved an energy of adsorption by up to 0.01 eV (0.6%), a wider cell (where the site was the same) by 0.007 eV (0.4%), and more held layers by 0.02 eV (1.1%), where the percentages are of those energies' mean size.", "method": "Plane-wave PAW DFT in our DFT code. rev-vdW-DF2 made the structures and vibrations, from starts that learned potentials proposed, and r²SCAN+rVV10, optB88-vdW and RPBE are single points on those structures. optB88-vdW is close kin to rev-vdW-DF2, so their agreement shows little, and RPBE has no dispersion, so it binds large fragments too weakly. A star marks what is adsorbed. Each fragment is alone in its cell on a clean face, where a film that grows is crowded and rough. Energies are electronic, with no zero-point energy unless they say so. The slab is Rh80, with its lowest 48 atoms held, in a cell of 1.16 nm² by 25 Å, with a dipole correction. Its k-mesh is 2×2 shifted for structures and 3×3 for energies, which are extrapolated from a Gaussian smearing of 0.2 eV. Each energy had a search for lower electronic states. rev-vdW-DF2's also tested for a magnet, and the other methods have spin only where it found one. Wavenumbers are with the slab held still, so by the reduced mass the stretch of a bond to one of its atoms is too low, by up to about half where that atom is much the lighter. Reactants and products are each at their lowest found, and apart, from runs that aren't among those timed here. Atoms count as bonded within 1.22 times the sum of their covalent radii plus 0.1 Å, and hollows of different stacking aren't told apart.", "search": "The learned potential PET-MAD began 18 scans and 40 guesses with the bonds half made, and refined the lowest, which it also tried at 24 other places. Another learned potential climbed from 32 copies of the lowest tops. DFT tried 1 of the lowest paths, and a lower one may exist. Moves between sites and conformers are taken to be faster than the step. One calculator jumped between all these structures, which is the likely cause of any warning on its trajectory's energy.", "known_errors": ["Against 15 barriers of small molecules on Ru, Rh, Ir and NiAl, derived from measurements (three are those of functionals that match molecular beams, one of them RPBE), the mean absolute error was 0.41 eV (46% of the mean size) in rev-vdW-DF2, 0.50 (55%) in r²SCAN+rVV10, 0.35 (39%) in optB88-vdW and 0.16 (18%) in RPBE. On average rev-vdW-DF2 put the 7 from the gas 0.56 eV (77%) too low, the 5 splittings on the surface 0.29 eV (31%) too low and the 3 recombinations 0.28 eV (22%) too high. In rev-vdW-DF2, 29 differences between them of over 0.2 eV (0.87 on average) were 58% off, and 86% had the right sign. So rev-vdW-DF2 missed our pass mark (0.2 eV and 25%, with differences under 50% off and 85% right in sign). RPBE met it. Trends between faces are barely tested. No measured case had a halogen, a precursor or a large ligand, or was on Mo or a silicide.", "A random 162 steps were searched again on PET-MAD alone, about three times as hard and from another seed. In rev-vdW-DF2 its top was over 0.1 eV lower (about 14% of a typical barrier) in 24, and that much higher in 11. Only 10 of the lower ones were converged saddles that lead to the products, and those were at most 0.5 eV lower.", "As a test of the program alone, VASP made r²SCAN+rVV10 single points on the same structures for 1099 steps of smaller fragments without spin. Its barriers differed from our DFT code's by a mean 0.004 eV (0.6% of their mean size), and by at most 0.03."], "outcome": "The top is a saddle that was converged on DFT's forces, with a negative curvature along its mode. DFT relaxations from its two sides gave the structures before and after it. Those could stop at 0.05 eV/Å, so either may be a shelf and no true minimum.", "top_above_the_reactants_eV": {"rev-vdW-DF2": 0.51, "r²SCAN+rVV10": 0.38, "optB88-vdW": 0.66, "RPBE": 0.81, "range": "0.43 eV, 73% of their mean size (0.28 eV without RPBE)"}, "reaction_energy_eV": {"rev-vdW-DF2": -0.16, "r²SCAN+rVV10": -0.34, "optB88-vdW": -0.03, "RPBE": 0.14, "range": "0.48 eV, 287% of their mean size (0.31 eV without RPBE)", "signs": "differ, but only by RPBE's"}, "rates": {"about": "By transition-state theory, at kT/h over the highest in free energy of the top and the two sides, with no tunnelling, diffusion or count of equivalent paths. Where two fragments meet, a constant is per site, and is to be multiplied by both coverages. The adsorbate's atoms vibrate harmonically on a rigid slab, with imaginary modes and those under 50 cm⁻¹ raised to that, which understates the entropy of what is loosely bound.", "°C": [200, 300, 400], "forward": {"rev-vdW-DF2_zero_point_change_to_the_top_eV": -0.16, "rev-vdW-DF2_prefactor_over_the_top_at_300_°C_per_s": "3.2e+12", "log10_rate_constant_per_s": {"rev-vdW-DF2": [8.7, 9.4, 9.9], "r²SCAN+rVV10": [10.0, 10.5, 10.9], "optB88-vdW": [7.1, 8.1, 8.8], "RPBE": [5.5, 6.7, 7.6], "range": [4.5, 3.8, 3.3], "range_without_RPBE": [2.9, 2.4, 2.1]}}, "backward": {"rev-vdW-DF2_zero_point_change_to_the_top_eV": -0.01, "rev-vdW-DF2_prefactor_over_the_top_at_300_°C_per_s": "6.5e+12", "log10_rate_constant_per_s": {"rev-vdW-DF2": [5.8, 7.0, 7.9], "r²SCAN+rVV10": [5.1, 6.5, 7.5], "optB88-vdW": [5.5, 6.8, 7.7], "RPBE": [5.7, 7.0, 7.9], "range": [0.7, 0.5, 0.4], "range_without_RPBE": [0.7, 0.5, 0.4]}}}, "in_rev-vdW-DF2": {"apart": {"CCHCHCHCC*": "C to 4 Rh (×2); C to 2 Rh; C to 1 Rh", "CCCHCHCC*": "C to 4 Rh (×2); C to 2 Rh (×2); C to 1 Rh (×2)", "H*": "H to 2 Rh"}, "along_the_path": {"before": {"eV_against_the_top_on_the_structures_mesh": -0.41, "parting_C7–H8_Å": 1.1, "bonded": "C to 4 Rh (×2); C to 2 Rh; C to 1 Rh (×3)"}, "top": {"eV_against_the_top_on_the_structures_mesh": 0.0, "parting_C7–H8_Å": 1.55, "bonded": "C to 4 Rh (×2); C to 2 Rh (×2); C to 1 Rh (×2); H to 1 Rh"}, "after": {"eV_against_the_top_on_the_structures_mesh": -0.62, "parting_C7–H8_Å": 2.85, "bonded": "C to 4 Rh (×2); C to 2 Rh (×2); C to 1 Rh (×2); H to 2 Rh"}}, "at_the_top": {"bonds_to_the_slab_Å": {"C1–Rh(s)": [2.01, 2.04, 2.29, 2.37], "C2–Rh(s)": [2.01, 2.12], "C3–Rh(s)": [2.24], "C5–Rh(s)": [2.23], "C7–Rh(s)": [2.06, 2.14], "H8–Rh(s)": [1.63], "C9–Rh(s)": [2.0, 2.0, 2.36, 2.4]}, "own_bonds_Å": {"C1–C2": 1.4, "C2–C3": 1.43, "C3–H4": 1.1, "C3–C5": 1.46, "C5–H6": 1.09, "C5–C7": 1.43, "C7–C9": 1.41}, "bader_charge_e": -0.94, "bader_charges_e": {"C1": -0.32, "C2": -0.23, "C3": -0.03, "H4": 0.07, "C5": -0.03, "H6": 0.07, "C7": -0.21, "H8": 0.03, "C9": -0.3}, "work_function_eV": {"clean": 5.37, "with_it": 4.91}, "d_band_centre_of_the_bonded_atoms_when_clean_eV": -1.69, "largest_move_of_a_slab_atom_Å": 0.18, "wavenumbers_cm-1": "800i 165 243 267 345 353 366 385 413 464 469 498 515 531 711 786 858 866 1015 1140 1274 1291 1389 1419 1833 3032 3052", "structure_Å": "C1 0.00 0.00 1.05; C2 -0.02 -1.31 1.54; C3 0.92 -2.17 2.18; H4 1.63 -1.70 2.88; C5 0.95 -3.62 2.17; H6 1.69 -4.09 2.83; C7 -0.02 -4.49 1.57; H8 -1.42 -3.84 1.71; C9 0.05 -5.80 1.08; Rh(s) -1.37 -1.55 0.08; Rh(s) -1.32 1.17 0.09; Rh(s) 1.52 -1.56 0.11; Rh(s) 1.38 1.15 0.10; Rh(s) 1.49 -4.22 0.09; Rh(s) -1.44 -4.19 0.11; Rh(s) -1.30 -6.91 0.11; Rh(s) 1.40 -6.93 0.11"}}, "run_times": ["a search for a fragment's poses with the learned potential PET-MAD (89 atoms): 748 s on 16 vCPUs (AMD EPYC).", "a search for a step's saddles with the learned potential PET-MAD (89 atoms): 734 s on 16 vCPUs (AMD EPYC).", "rev-vdW-DF2 search for a saddle and its ends in our DFT code, with the learned potential PET-MAD choosing the steps (89 atoms): 497 s on 16 vCPUs (AMD EPYC).", "rev-vdW-DF2 relaxation of a slab in our DFT code (80 atoms): 67 s on 16 vCPUs (Intel Xeon).", "rev-vdW-DF2 single point on a slab in our DFT code, with a search for lower electronic states, 3 runs (80 to 89 atoms): 36 to 861 s each on 16 vCPUs (AMD EPYC, Intel Xeon).", "r²SCAN+rVV10 single point on a slab in our DFT code, with a search for lower electronic states, 2 runs (80 to 89 atoms): 157 to 236 s each on 16 vCPUs (AMD EPYC).", "optB88-vdW single point on a slab in our DFT code, with a search for lower electronic states, 2 runs (80 to 89 atoms): 64 to 129 s each on 16 vCPUs (AMD EPYC, Intel Xeon).", "RPBE single point on a slab in our DFT code, with a search for lower electronic states, 2 runs (80 to 89 atoms): 72 to 153 s each on 16 vCPUs (Intel Xeon).", "searches for saddles and their ends with a learned potential, and not DFT (89 atoms): 30 s on one shared H100.", "rev-vdW-DF2 force constants of an adsorbate by finite differences in our DFT code, 2 runs (89 atoms): 782 to 785 s each on 16 vCPUs (AMD EPYC)."]}